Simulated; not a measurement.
{"series": "Exchange of OMe in Si(nPr)(OMe)3 with a co-reactant, in the gas", "what_changes": "the co-reactant", "about": "These values are gathered from the members' own records, and the series may have further members that aren't given here. A pair of members is compared in the methods that have both. The methods disagree on it if two put it in opposite orders, each by more than any stated margin, and it's otherwise too close to tell if one is within that margin. Signs are counted likewise. A percentage is null where the mean size is within the margin. Agreement between methods doesn't show that they're right.", "quantities": [{"quantity": "the reaction's enthalpy at 298 K, in kJ/mol", "methods_and_checks": ["Single points, in Gaussian bases, on PBE0-D3(BJ) structures, with shared vibrational and spin–orbit terms. CCSD(T) is in a triple-zeta basis, with MP2's correction to quadruple zeta. A member may never have been made. The check that follows covers only the members that are marked as within it. On 30 measured exchange enthalpies (nearly all the mean, per ligand, of replacing all of a centre's halides, methyls or hydrides with HF or water), ωB97M-V is off by a mean of 5 kJ/mol (11%), and passes the marks that were set beforehand."], "members": [{"member": "HF, which leaves F on the centre and gives H–OMe", "ωB97M-V": -42.5, "PBE0-D3(BJ)": -41.5, "r²SCAN-D4": -45.3, "ωB97M(2)": -41.7, "CCSD(T)": -40.7}, {"member": "NH3, which leaves NH2 on the centre and gives H–OMe", "ωB97M-V": 47.5, "PBE0-D3(BJ)": 44.1, "r²SCAN-D4": 49.3, "ωB97M(2)": 48.2, "CCSD(T)": 49.9}, {"member": "H2O, which leaves OH on the centre and gives H–OMe", "ωB97M-V": 1.4, "PBE0-D3(BJ)": 0.6, "r²SCAN-D4": 0.4, "ωB97M(2)": 1.8, "CCSD(T)": 3.0}], "agreement": {"margin": 4.0, "all methods": {"on_each_member's_sign": {"agree": 2, "disagree": 0, "too_close_to_tell": 1}, "on_each_pair's_order": {"agree": 3, "disagree": 0}}, "PBE0-D3(BJ) against ωB97M-V": {"on_each_member's_sign": {"agree": 2, "disagree": 0, "too_close_to_tell": 1}, "on_each_pair's_order": {"agree": 3, "disagree": 0}, "mean_difference": -1.07, "mean_absolute_difference_as_percent_of_the_mean_size": 5.7, "mean_absolute_difference_in_changes_between_members_as_percent_of_their_mean_size": 4.9}, "r²SCAN-D4 against ωB97M-V": {"on_each_member's_sign": {"agree": 2, "disagree": 0, "too_close_to_tell": 1}, "on_each_pair's_order": {"agree": 3, "disagree": 0}, "mean_difference": -0.667, "mean_absolute_difference_as_percent_of_the_mean_size": 6.1, "mean_absolute_difference_in_changes_between_members_as_percent_of_their_mean_size": 5.1}, "ωB97M(2) against ωB97M-V": {"on_each_member's_sign": {"agree": 2, "disagree": 0, "too_close_to_tell": 1}, "on_each_pair's_order": {"agree": 3, "disagree": 0}, "mean_difference": 0.633, "mean_absolute_difference_as_percent_of_the_mean_size": 2.1, "mean_absolute_difference_in_changes_between_members_as_percent_of_their_mean_size": 0.4}, "CCSD(T) against ωB97M-V": {"on_each_member's_sign": {"agree": 2, "disagree": 0, "too_close_to_tell": 1}, "on_each_pair's_order": {"agree": 3, "disagree": 0}, "mean_difference": 1.93, "mean_absolute_difference_as_percent_of_the_mean_size": 6.3, "mean_absolute_difference_in_changes_between_members_as_percent_of_their_mean_size": 0.9}}}, {"quantity": "the saddle point's enthalpy over the separate reactants at 298 K, in kJ/mol", "methods_and_checks": ["Single points, in Gaussian bases, on PBE0-D3(BJ) structures, with shared vibrational and spin–orbit terms. CCSD(T) is in a triple-zeta basis, with MP2's correction to quadruple zeta. A member may never have been made. The check that follows covers only the members that are marked as within it. A check on 9 measured activation energies (of β-hydride elimination from alkyls of B, Al and Ga, and of the decay of SiH4, Si2H6 and GeH4) missed its marks, as only 5 gave a saddle in PBE0. With ωB97M-V added for such saddles, 9 of the same cases give one, and ωB97M-V is off by a mean of 10 kJ/mol (6.3%), and most on Si2H6, whose saddle lies under its products. Its changes between like molecules are 83% off, and too few are clear for a verdict. Any complex of the two reactants isn't calculated here. Where a Lewis acid meets a base such as NH3 or H2O, the barrier from their complex can be higher by 100 kJ/mol or more."], "members": [{"member": "HF, which leaves F on the centre and gives H–OMe", "ωB97M-V": 45.5, "PBE0-D3(BJ)": 47.1, "r²SCAN-D4": 37.9, "ωB97M(2)": 50.4, "CCSD(T)": 55.5}, {"member": "NH3, which leaves NH2 on the centre and gives H–OMe", "ωB97M-V": 119.9, "PBE0-D3(BJ)": 109.7, "r²SCAN-D4": 110.1, "ωB97M(2)": 123.9, "CCSD(T)": 126.4}, {"member": "H2O, which leaves OH on the centre and gives H–OMe", "ωB97M-V": 91.3, "PBE0-D3(BJ)": 88.4, "r²SCAN-D4": 82.9, "ωB97M(2)": 96.5, "CCSD(T)": 98.5}], "agreement": {"margin": 4.0, "all methods": {"on_each_member's_sign": {"agree": 3, "disagree": 0}, "on_each_pair's_order": {"agree": 3, "disagree": 0}}, "PBE0-D3(BJ) against ωB97M-V": {"on_each_member's_sign": {"agree": 3, "disagree": 0}, "on_each_pair's_order": {"agree": 3, "disagree": 0}, "mean_difference": -3.83, "mean_absolute_difference_as_percent_of_the_mean_size": 5.7, "mean_absolute_difference_in_changes_between_members_as_percent_of_their_mean_size": 15.9}, "r²SCAN-D4 against ωB97M-V": {"on_each_member's_sign": {"agree": 3, "disagree": 0}, "on_each_pair's_order": {"agree": 3, "disagree": 0}, "mean_difference": -8.6, "mean_absolute_difference_as_percent_of_the_mean_size": 10.1, "mean_absolute_difference_in_changes_between_members_as_percent_of_their_mean_size": 3.0}, "ωB97M(2) against ωB97M-V": {"on_each_member's_sign": {"agree": 3, "disagree": 0}, "on_each_pair's_order": {"agree": 3, "disagree": 0}, "mean_difference": 4.7, "mean_absolute_difference_as_percent_of_the_mean_size": 5.5, "mean_absolute_difference_in_changes_between_members_as_percent_of_their_mean_size": 1.6}, "CCSD(T) against ωB97M-V": {"on_each_member's_sign": {"agree": 3, "disagree": 0}, "on_each_pair's_order": {"agree": 3, "disagree": 0}, "mean_difference": 7.9, "mean_absolute_difference_as_percent_of_the_mean_size": 9.2, "mean_absolute_difference_in_changes_between_members_as_percent_of_their_mean_size": 4.7}}}]}